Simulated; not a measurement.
{"formula": "Zr3Pt2", "space_group": "P4/mbm", "property": "optical response and colour of a metal", "method": {"name": "r²SCAN", "program": "dft", "known_error": "In our tests on 21 metals, its reflectance near 633 nm missed the measured one by 4 percentage points in the median, but by 19 to 28 in copper, TiN and AuAl₂, and in an earlier test by 38 in VN."}, "notes": ["The spectrum is that of independent particles, without local fields or spin–orbit coupling. The free electrons' damping isn't calculated, but taken as 0.1 eV. The transitions between bands are smeared by 0.1 eV, and their lifetimes, which would smooth peaks and dips, are left out.", "A reflectance is a flat surface's at normal incidence, and the colour is that of its mirror reflection in daylight. They and ε are means over polarisations. The film is free-standing and has that mean ε, and the sunlight is AM1.5G. The sphere is far smaller than the wavelength, and a value for a range is a mean over photon energy.", "The lowest plasmon is taken as the first energy at which ε₁ rises through zero with an ε₂ under 2, or under 5 if that zero is sharp. The strongest peak of energy loss can lie far higher. Over 8 eV ε₁ often grazes zero, so the plasmon can be many eV wide, and another zero could have counted. Its energy hasn't been tested against measurement."], "structure": {"cell": {"a": 7.622, "c": 3.428}, "sites": [["Zr", "2a", 0, 0, 0], ["Zr", "4h", 0.168, 0.668, 0.5], ["Pt", "4g", 0.3693, 0.8693, 0]], "relaxed_in": "r²SCAN", "starting_structure": "a calculated one from the Alexandria database"}, "values": {"unscreened_plasma_energy_of_free_electrons_eV": 2.9, "least_unscreened_plasma_energy_over_polarisations_eV": 2.27, "polarisation_of_plasmon_and_onset": "along c", "lowest_plasmon_eV": 14.2, "interband_onset_eV": null, "reflectance_percent": {"450 nm": 49, "550 nm": 57, "633 nm": 62, "650 nm": 62}, "permittivity_at_633_nm": {"ε1": -7.0, "ε2": 23}, "interband_ε2": {"0.5 eV": 86, "0.75 eV": 61, "1 eV": 51, "1.25 eV": 42, "1.5 eV": 34, "2 eV": 22, "3 eV": 10, "5 eV": 8.9}, "plasmonic_quality_−ε1/ε2_at_633_nm": 0.3, "colour_CIELAB": {"L*": 80, "a*": 1, "b*": 8, "C*": 8}, "sunlight_absorbed_by_an_opaque_piece_percent": 39, "daylight_through_a_10_nm_film_percent": 24, "width_of_hyperbolic_range_eV": 0.0, "absorption_of_a_small_sphere_in_water_um2_per_um3": {"400 to 700 nm": 17, "700 to 1350 nm": 3.9}, "mean_interband_ε2_from_800_to_2500_nm": 53}, "ground_state": {"method": "r²SCAN", "program": "dft", "energy_above_hull_meV_per_atom": 55, "magnetic_order": "none"}, "notes_on_the_results": {"notes": ["The free electrons' plasma energy is 2.90 eV (2.3 across c and 3.9 along c). The plasmon is given for light polarised along c, where the crystal conducts best. That polarisation's ε₁ first rises through zero at 3.14 eV, but with an ε₂ of 9.3 that is too damped to count as a plasmon. The lowest zero that is sharp, or has little loss, is the plasmon at 14.20 eV.", "Up to 8 eV, the mean ε₂ of the transitions between bands has a local peak of 16 at 4.3 eV. For light polarised along c, the ε₂ of the transitions between bands is already over 1 at 0.3 eV, the lowest energy that is looked at, so no onset is given. A clear window, in which it stays under 1 just above the plasmon, is looked for only where the plasmon lies under 5 eV.", "At 633 nm, depending on the polarisation, it reflects 60% across c and 66% along c, a contrast of 6 points.", "The absorption of a small sphere of it in water has no strong, clear peak between 0.5 and 5 eV, but rises to 60 μm² per μm³ by 5 eV. The sphere's plasmon needs ε₁ near −3.5 and a small ε₂.", "From 0.3 eV, the lowest energy that is looked at, to 1.43 eV, ε₁ is negative for one polarisation and positive for another, and that is the widest of several such stretches. But to count as hyperbolic it has to be larger in size than ε₂ in both, and no such range is 0.05 eV wide. Within that stretch it comes nearest at 0.33 eV, where ε is 27 + 81i across c and −53 + 162i along c."]}, "run_times": {"this_property": ["r²SCAN single point with independent-particle optics (10 atoms, 288 k-points, 144-point k-mesh for the optics, 182 bands, k·p interpolation between the k-points): 1.8 min on 4 vCPUs (AMD EPYC)."]}}